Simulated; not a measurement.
{"formula": "CsMgAsCl6", "space_group": "P312", "property": "spin–orbit splittings at the band edges", "method": {"name": "r²SCAN with spin–orbit coupling", "program": "dft", "known_error": "In our tests on 11 semiconductors with no atom heavier than tellurium, r²SCAN's split-off energies were typically 5% under the measured ones (in Carrier and Wei, arXiv:cond-mat/0403409), while its gaps are usually too narrow, and its spin splittings have had only one test against measurement (Sakano et al., arXiv:1205.3005)."}, "notes": ["The bands, and so the gap, were made self-consistent with spin–orbit coupling, with no atom moved.", "Coordinates of k are in the reciprocal axes of the conventional cell.", "The remaining notes are on the crystal's structure and ground state.", "The gap of a halide in r²SCAN+rVV10 is typically 25 to 35% too narrow, by our tests."], "structure": {"cell": {"a": 6.45, "c": 7.801}, "sites": [["Cs", "1a", 0, 0, 0], ["Mg", "1d", "1/3", "2/3", 0.5], ["As", "1f", "2/3", "1/3", 0.5], ["Cl", "6l", 0.3668, -0.0007, 0.6834]], "relaxed_in": "r²SCAN+rVV10", "starting_structure": "a calculated one from the Alexandria database"}, "values": {"r²SCAN_gap_without_the_coupling_eV": 3.9, "r²SCAN_gap_with_the_coupling_eV": 3.79, "valence_top_at": "near k = (0.17, 0.17, 0.5)", "conduction_bottom_at": "near k = (0.33, 0.33, 0.29)", "valence_spin_splitting_meV": 10, "conduction_spin_splitting_meV": 170}, "ground_state": {"method": "r²SCAN+rVV10", "program": "dft", "energy_above_hull_meV_per_atom": 75, "magnetic_order": "none"}, "notes_on_the_results": {"notes": ["Without the coupling, neither edge is a threefold level that lies clear of the other bands, so no split-off energy is given.", "Spins at the valence edge: the band's two branches lie 9.6 meV apart. The edge is a valley away from the k-points at which time reversal makes them meet, so it has no linear coefficient.", "Spins at the conduction edge: the band's two branches lie 173 meV apart, with their spins along [0 0 1]. The edge is a valley away from the k-points at which time reversal makes them meet, so it has no linear coefficient. Of such points the band comes nearest to the edge at A, 139 meV higher, near which its branches part by 2αk, with α of 0.27 eV Å across [0 0 1] and next to nothing along it."]}, "run_times": {"this_property": ["r²SCAN single point, 2 runs (9 atoms): 6 s (48 k-points) and 12 s (180 k-points) on 4 vCPUs (Intel Xeon).", "r²SCAN single point with band energies, 2 runs (9 atoms, 48 k-points): 14 s (bands at 35 k-points) and 15 s (bands at 20 k-points) on 4 vCPUs (Intel Xeon).", "r²SCAN+SOC single point with band energies (9 atoms, 48 k-points, with a search for the band edges over many further k-points): 12 s on 16 vCPUs (AMD EPYC).", "Together these used 6.3 vCPU-minutes."]}}